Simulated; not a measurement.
{"material": "amorphous SiO₂/largely crystalline HfO₂ with an oxide layer of 50% B and 50% Mo", "family": "dipole layers between amorphous silica and largely crystalline hafnia", "design": {"dopant": "Mo", "codopant": "B", "share": 50}, "added_cations_1e14_per_cm2": {"B": 3.63, "Mo": 3.63}, "method": "Learned potentials made this structure. NEP89 quenched the two films, and PET-MAD relaxed them, and then, with every mass set to 25 u, melted the middle of the stack at 5000 K, held it at 3200 K for 4.5 ps, cooled it to 1400 K in 9 ps and then to 100 K, and relaxed it. r²SCAN at 500 eV (PAW, Γ point, dipole correction) then relaxed it for up to 12 steps, towards 0.12 eV/Å. Atoms tagged 0 stayed where the potentials put them, and those tagged 2 moved as one body. The undoped stacks' and crystalline oxides' values were calculated beforehand in the DFT code, with the same PAW files. A threshold shift is the vacuum step of a blank, which is the same stack with a layer of HfO₂, less this stack's.", "check_against_measurements": "This method missed its check: for six elements, differences between mean shifts were 0.32 V off, where 0.25 was allowed and predicting no change gives 0.44. That supports a large change's direction, and not its size. The other quantities are unchecked. No measured shift was compared for B. No measured shift was compared for Mo.", "limits": "There is no silicon channel, gate metal or fixed charge, and the layer was put at the interface by hand. The potentials have no explicit long-range electrostatics. PET-MAD's energies favour large dipoles more than r²SCAN's do, so it probably exaggerates differences between layers. The slab's free faces can set its gap. The melt's height is fixed by an assumed volume for each oxide, which the added thickness mostly repeats.", "note": "This is one small glass. Its step scatters from glass to glass by 0.6 to 1.2 V, depending on the layer, so only the mean of many is a prediction. A state's shares are as the DFT code divides it among the atoms, and another division would give other shares.", "zero_of_the_shifts": "The blank only adds HfO₂ to HfO₂, which should shift nothing, yet its vacuum step lies 0.26 ± 0.05 V from that of the stack with no layer, for an unknown cause. So the zero of these shifts is unsure by about that much, and those from the blank were mostly more negative than the measured ones. This layer's mean shift is negative from the blank and positive from the stack with no layer, so the calculation doesn't show which way it moves a threshold.", "threshold_shift_of_all_cells_V": {"mean": -0.224, "standard_error": 0.072, "cells": 122, "mean_from_the_stack_with_no_layer": 0.048}, "r2SCAN": {"vacuum_step_hafnia_less_silica_eV": -1.583, "slab_gap_eV": 2.759, "highest_filled_state_shares": {"O": 0.95, "Si": 0.0, "Hf": 0.05, "B": 0.0, "Mo": 0.0}, "lowest_empty_state_shares": {"O": 0.37, "Si": 0.01, "Hf": 0.02, "B": 0.0, "Mo": 0.6}, "threshold_shift_V": 0.122, "largest_force_left_eV_per_angstrom": 0.096, "dopants": {"B": {"effective_coordination_number": 2.67, "oxygen_bond_angstrom": 1.338, "share_of_its_oxygens_on_Si": 0.0, "share_of_its_oxygens_on_Hf": 0.67}, "Mo": {"effective_coordination_number": 3.82, "oxygen_bond_angstrom": 1.771, "share_of_its_oxygens_on_Si": 0.13, "share_of_its_oxygens_on_Hf": 0.4}}, "Si_O_Si_bridges": 46, "oxygens_on_one_Si": 4, "O_O_bonds": 0}, "structure_from_the_learned_potentials": {"cell_angstrom": [10.5, 10.5, 30.0], "elements": "O Si O O O O O O O O O O O Si Si Si O O Si Si O O O O Si Si O Si Si O Si O Si O O O O Si O Si Si O O O Si O O O O O Si O O O O O O O Si O Si O Si O O Si Si Si Si O O O Hf O O Hf Hf O O O O O O O O O O O O Hf O O O Hf O Hf O O O O O O Hf O Hf O O Hf Hf Hf O O Hf O O O Hf Hf O O O O Hf O Hf Hf O Hf O Hf O Hf O O Hf Hf O O O Hf O O O Hf O O B O Mo O O O O O B B Mo O O O O O O O B O O O Mo Mo", "tags": "01100111000100001100110111110001100100111000001010010110000111100011001111121122222111212221111211212221112211212222112211212122112221122211121211111111111111111111111111", "positions_angstrom": [[9.02, 7.674, 6.188], [8.283, 7.537, 12.303], [1.894, 6.546, 10.885], [6.569, 7.898, 8.798], [5.704, 0.952, 7.84], [2.771, 8.342, 12.451], [8.691, 8.605, 13.423], [2.654, 1.886, 9.517], [7.184, 9.766, 6.25], [5.627, 4.313, 5.622], [6.888, 3.154, 7.507], [8.35, 2.831, 11.363], [9.786, 10.264, 6.148], [10.114, 6.482, 6.526], [3.222, 9.884, 6.468], [6.782, 3.162, 5.879], [6.833, 6.767, 12.543], [1.495, 6.122, 13.375], [4.653, 4.762, 6.888], [9.652, 3.538, 6.163], [5.48, 6.153, 10.393], [9.5, 6.468, 12.369], [3.261, 10.345, 8.02], [5.996, 2.866, 9.834], [5.635, 5.818, 11.965], [2.17, 5.705, 9.537], [1.976, 9.915, 10.349], [10.419, 5.634, 13.384], [9.175, 4.836, 8.785], [6.327, 1.685, 5.388], [5.993, 0.391, 6.316], [6.818, 10.157, 10.168], [2.86, 9.77, 11.709], [0.166, 2.249, 6.021], [3.303, 5.57, 6.463], [0.692, 2.761, 10.865], [5.41, 5.811, 7.854], [2.508, 6.942, 6.88], [4.353, 10.213, 11.29], [6.693, 2.946, 11.305], [7.653, 8.898, 9.506], [2.224, 7.022, 8.473], [3.272, 8.268, 6.388], [9.987, 6.098, 8.118], [8.67, 9.215, 6.679], [1.891, 0.118, 5.847], [8.331, 8.135, 10.77], [4.352, 3.371, 7.724], [6.138, 1.586, 11.958], [10.084, 5.055, 5.716], [0.534, 0.724, 6.551], [9.708, 4.697, 10.283], [1.067, 7.062, 6.169], [5.522, 3.747, 18.997], [6.146, 4.263, 12.084], [8.748, 9.251, 8.3], [8.274, 3.358, 5.307], [9.363, 3.619, 7.746], [5.638, 2.512, 8.313], [3.054, 4.435, 10.331], [5.933, 0.038, 11.501], [4.121, 6.089, 12.572], [9.832, 3.545, 11.383], [4.597, 10.316, 5.748], [0.81, 0.624, 8.18], [6.348, 6.304, 9.054], [1.937, 3.28, 9.896], [2.615, 6.716, 12.337], [2.168, 0.381, 9.07], [7.698, 5.417, 9.049], [6.456, 9.769, 12.793], [1.353, 4.425, 8.81], [0.377, 7.408, 19.186], [5.289, 6.296, 18.473], [7.582, 0.572, 19.876], [2.006, 0.725, 24.26], [1.805, 10.109, 20.616], [9.373, 6.002, 18.693], [3.755, 7.124, 24.692], [3.755, 9.931, 24.633], [7.254, 9.932, 24.64], [7.257, 1.874, 24.691], [3.755, 4.681, 24.638], [7.611, 8.121, 17.491], [5.199, 1.333, 19.794], [7.312, 5.969, 20.479], [8.995, 4.728, 22.684], [1.396, 2.263, 14.682], [9.004, 7.449, 22.877], [9.004, 0.727, 24.263], [5.504, 9.976, 22.679], [8.944, 9.986, 16.651], [7.445, 1.615, 14.883], [5.704, 10.006, 20.477], [0.229, 8.681, 21.018], [2.006, 5.976, 24.265], [0.237, 6.06, 20.744], [5.638, 6.834, 15.776], [8.994, 9.976, 22.679], [10.373, 0.913, 17.925], [7.253, 4.683, 24.646], [5.504, 4.727, 22.684], [5.506, 0.726, 24.264], [5.741, 3.13, 15.518], [5.584, 5.048, 20.561], [3.715, 9.087, 20.964], [3.755, 1.872, 24.69], [0.256, 3.312, 23.165], [0.373, 2.311, 19.363], [2.049, 4.988, 20.543], [2.003, 4.723, 22.682], [3.9, 6.235, 20.685], [3.757, 8.561, 23.162], [2.006, 2.197, 22.873], [5.505, 7.448, 22.879], [2.003, 9.972, 22.677], [3.704, 7.738, 19.228], [8.984, 4.883, 20.51], [0.253, 9.931, 24.63], [0.256, 7.124, 24.69], [2.296, 1.314, 19.812], [10.497, 0.774, 20.676], [0.256, 8.56, 23.161], [3.556, 0.759, 17.585], [7.255, 3.317, 23.168], [8.997, 9.88, 20.604], [7.257, 7.125, 24.693], [3.756, 3.312, 23.164], [0.312, 3.549, 21.047], [7.066, 2.403, 19.209], [0.257, 1.872, 24.69], [9.004, 5.978, 24.268], [5.508, 2.199, 22.879], [9.704, 9.248, 18.75], [7.81, 10.274, 14.104], [5.506, 5.977, 24.269], [9.005, 2.2, 22.877], [0.254, 4.682, 24.636], [7.74, 5.389, 16.808], [3.732, 2.564, 19.053], [3.723, 3.608, 20.931], [2.005, 7.446, 22.875], [1.917, 3.645, 19.009], [7.255, 8.566, 23.165], [6.958, 9.376, 15.626], [5.325, 8.907, 18.969], [6.848, 2.208, 15.898], [2.078, 6.376, 18.997], [6.497, 6.663, 17.193], [1.519, 10.096, 15.627], [7.043, 2.075, 17.225], [9.818, 5.722, 14.899], [3.737, 3.379, 17.023], [2.17, 0.325, 12.781], [4.726, 3.278, 16.273], [9.731, 10.25, 17.767], [1.064, 0.694, 14.211], [3.58, 8.318, 17.08], [7.191, 3.475, 21.041], [4.264, 10.233, 15.131], [9.86, 0.568, 13.826], [0.312, 7.07, 17.019], [8.987, 3.238, 19.195], [1.95, 8.899, 19.046], [7.826, 9.179, 16.613], [0.089, 4.209, 17.03], [7.302, 8.837, 21.086], [10.239, 4.098, 12.848], [9.761, 5.653, 16.793], [3.264, 9.944, 16.46]]}, "structure_after_r2SCAN": {"cell_angstrom": [10.5, 10.5, 30.0], "elements": "O Si O O O O O O O O O O O Si Si Si O O Si Si O O O O Si Si O Si Si O Si O Si O O O O Si O Si Si O O O Si O O O O O Si O O O O O O O Si O Si O Si O O Si Si Si Si O O O Hf O O Hf Hf O O O O O O O O O O O O Hf O O O Hf O Hf O O O O O O Hf O Hf O O Hf Hf Hf O O Hf O O O Hf Hf O O O O Hf O Hf Hf O Hf O Hf O Hf O O Hf Hf O O O Hf O O O Hf O O B O Mo O O O O O B B Mo O O O O O O O B O O O Mo Mo", "tags": "01100111000100001100110111110001100100111000001010010110000111100011001111121122222111212221111211212221112211212222112211212122112221122211121211111111111111111111111111", "positions_angstrom": [[9.02, 7.674, 6.188], [8.36, 7.4, 12.242], [1.908, 6.537, 10.874], [6.569, 7.898, 8.798], [5.704, 0.952, 7.84], [2.769, 8.298, 12.46], [8.873, 8.456, 13.325], [2.689, 1.885, 9.479], [7.184, 9.766, 6.25], [5.627, 4.313, 5.622], [6.888, 3.154, 7.507], [8.357, 2.782, 11.349], [9.786, 10.264, 6.148], [10.114, 6.482, 6.526], [3.222, 9.884, 6.468], [6.782, 3.162, 5.879], [6.87, 6.735, 12.522], [1.535, 6.031, 13.347], [4.653, 4.762, 6.888], [9.652, 3.538, 6.163], [5.491, 6.135, 10.393], [9.502, 6.262, 12.364], [3.261, 10.345, 8.02], [6.004, 2.864, 9.829], [5.664, 5.788, 11.958], [2.168, 5.697, 9.524], [2.063, 9.945, 10.387], [10.481, 5.485, 13.369], [9.175, 4.836, 8.785], [6.327, 1.685, 5.388], [5.993, 0.391, 6.316], [6.938, 10.116, 10.234], [2.974, 9.72, 11.722], [0.166, 2.249, 6.021], [3.303, 5.57, 6.463], [0.693, 2.708, 10.769], [5.41, 5.811, 7.854], [2.508, 6.942, 6.88], [4.505, 10.024, 11.342], [6.701, 2.91, 11.299], [7.694, 8.85, 9.513], [2.224, 7.022, 8.473], [3.272, 8.268, 6.388], [9.987, 6.098, 8.118], [8.67, 9.215, 6.679], [1.891, 0.118, 5.847], [8.392, 7.997, 10.713], [4.352, 3.371, 7.724], [6.107, 1.564, 11.941], [10.084, 5.055, 5.716], [0.534, 0.724, 6.551], [9.712, 4.66, 10.275], [1.067, 7.062, 6.169], [5.939, 3.252, 19.011], [6.172, 4.235, 12.081], [8.748, 9.251, 8.3], [8.274, 3.358, 5.307], [9.363, 3.619, 7.746], [5.638, 2.512, 8.313], [3.049, 4.426, 10.317], [6.052, -0.013, 11.567], [4.153, 6.065, 12.562], [9.851, 3.475, 11.343], [4.597, 10.316, 5.748], [0.81, 0.624, 8.18], [6.348, 6.304, 9.054], [1.951, 3.27, 9.849], [2.64, 6.67, 12.324], [2.168, 0.381, 9.07], [7.698, 5.417, 9.049], [6.662, 9.806, 12.871], [1.366, 4.425, 8.771], [0.815, 6.92, 19.176], [5.671, 5.807, 18.397], [8.025, 0.058, 19.837], [2.445, 0.223, 24.267], [2.247, 9.6, 20.625], [9.787, 5.525, 18.687], [4.194, 6.622, 24.699], [4.194, 9.429, 24.64], [7.693, 9.431, 24.647], [7.696, 1.372, 24.698], [4.194, 4.18, 24.645], [8.068, 7.62, 17.368], [5.648, 0.838, 19.815], [7.735, 5.46, 20.475], [9.434, 4.226, 22.691], [1.591, 2.002, 14.904], [9.443, 6.948, 22.883], [9.444, 0.226, 24.27], [5.943, 9.474, 22.686], [9.363, 9.537, 16.65], [7.861, 1.436, 14.882], [6.147, 9.496, 20.471], [0.664, 8.179, 21.017], [2.445, 5.474, 24.272], [0.662, 5.557, 20.734], [6.065, 6.331, 15.704], [9.433, 9.475, 22.685], [10.815, 0.41, 17.949], [7.692, 4.182, 24.653], [5.943, 4.226, 22.69], [5.946, 0.224, 24.271], [6.174, 2.902, 15.623], [6.007, 4.541, 20.578], [4.163, 8.584, 20.955], [4.194, 1.37, 24.697], [0.695, 2.81, 23.171], [0.807, 1.803, 19.398], [2.478, 4.492, 20.544], [2.442, 4.222, 22.689], [4.343, 5.741, 20.668], [4.196, 8.06, 23.168], [2.445, 1.695, 22.88], [5.944, 6.947, 22.886], [2.442, 9.47, 22.684], [4.145, 7.248, 19.199], [9.415, 4.387, 20.51], [0.692, 9.43, 24.637], [0.695, 6.622, 24.697], [2.736, 0.812, 19.843], [10.936, 0.266, 20.698], [0.695, 8.059, 23.167], [4.013, 0.284, 17.613], [7.694, 2.815, 23.174], [9.434, 9.386, 20.606], [7.696, 6.624, 24.7], [4.195, 2.811, 23.171], [0.747, 3.049, 21.062], [7.496, 1.908, 19.227], [0.696, 1.371, 24.696], [9.443, 5.476, 24.274], [5.947, 1.698, 22.885], [10.12, 8.748, 18.745], [8.08, 10.058, 14.172], [5.945, 5.475, 24.275], [9.444, 1.699, 22.883], [0.693, 4.18, 24.642], [8.105, 4.88, 16.855], [4.163, 2.053, 19.071], [4.153, 3.107, 20.945], [2.444, 6.944, 22.882], [2.331, 3.145, 19.019], [7.694, 8.064, 23.171], [7.292, 9.09, 15.693], [5.786, 8.398, 18.956], [7.26, 1.947, 15.939], [2.511, 5.884, 19.002], [6.898, 6.185, 17.142], [1.939, 9.756, 15.638], [7.439, 1.67, 17.24], [9.955, 5.549, 14.91], [4.108, 2.897, 17.052], [2.428, 0.309, 12.842], [5.123, 2.935, 16.34], [10.152, 9.758, 17.771], [1.363, 0.447, 14.34], [3.992, 7.879, 17.051], [7.634, 2.971, 21.044], [4.674, 9.814, 15.121], [10.179, 0.232, 13.94], [0.745, 6.656, 17.03], [9.436, 2.746, 19.201], [2.387, 8.411, 19.044], [8.221, 8.758, 16.59], [0.499, 3.852, 16.853], [7.744, 8.346, 21.096], [10.332, 3.953, 12.818], [10.137, 5.285, 16.781], [3.681, 9.513, 16.448]]}, "run_times": ["melt and quench of 2 cells with the learned potential PET-MAD, 64 runs (170 atoms): 2,168 to 5,358 s each on 4 vCPUs (AMD EPYC, Intel Xeon).", "r²SCAN relaxation, 128 runs (170 atoms): 112 to 1,341 s each on 16 vCPUs (AMD EPYC, Intel Xeon).", "HSE06 single point, 4 runs (170 atoms): 652 to 922 s each on 16 vCPUs (AMD EPYC, Intel Xeon)."]}